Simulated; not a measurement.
{"material": "CaSnO₃/SrHf₀.₅Sn₀.₅O₃ on SrHf₀.₅Sn₀.₅O₃(001)", "family": "junctions of perovskite oxides", "design": {"substrate": "SrHf0.5Sn0.5O3", "face": "001", "first": "CaSnO3", "second": "SrHf0.5Sn0.5O3"}, "junction": "CaSnO₃/SrHf₀.₅Sn₀.₅O₃ on SrHf₀.₅Sn₀.₅O₃(001)", "structure": "perovskite", "substrate": "SrHf₀.₅Sn₀.₅O₃", "face": "(001)", "method": {"program": "dft", "version": "0.2.0 for most permittivities and relaxations of superlattices", "settings": "PAW at 520 eV. Each layer is relaxed in r²SCAN as a strained bulk crystal. Its band edges are those of a dielectric-dependent hybrid, which is PBE0 with its share of exact exchange set once to the inverse of the layer's electronic permittivity in r²SCAN. r²SCAN adds the shifts from a finer k-mesh and from spin–orbit coupling. The potentials at the atoms of an r²SCAN superlattice line up the two layers, whose middles are held while the interfaces relax, and the barriers are the mean of its two interfaces'."}, "check_against_measurements": {"summary": "The barrier for holes was compared with five measured junctions (Schafranek et al., 2011; Treske et al., 2015; Baniecki et al., 2017; Kim et al., 2019; Hoffmann et al., 2026), which are too few for a verdict. Two of the five are photoemission values that their authors think 0.3 and 0.4 eV too small, and two more junctions were left out since laboratories disagree. Its mean error was 0.58 eV in a value, more than the measured values' mean size of 0.34 eV, and 0.43 eV in a change between two junctions, which beats predicting no change (0.73 eV) only through one of the five. Two barriers calculated as 1.1 eV were measured as 0.16 and 0.30 eV, and one calculated as −0.54 eV as 0.15 eV. HSE06, which hadn't been chosen beforehand, did better on the same five, with 0.37 eV in a value and 0.16 eV in a change. The barrier for electrons did worse than predicting no change, with a mean error of 1.2 eV on six junctions, whose values were derived from valence offsets and gaps, or from tunnelling fits that their authors call underestimates (Kim et al., 2017 and 2019; Cho et al., 2021). Alloys and the gaps are unchecked.", "properties": {"barrier for holes": {"bar": "missed, with too few cases, an error in a change of 0.43 eV, against a bar of 0.35 and 0.73 for predicting no change, and an error in a value of 0.58 eV, against a bar of 0.17", "least_change_taken_as_resolved": "0.75 eV"}}, "failed": {"barrier for electrons": "an error in a change of 0.83 eV, against a bar of 0.13 and 0.27 for predicting no change"}}, "warnings": "An alloy is one small ordered cell, the interfaces are undoped, and the atoms don't vibrate. Whether a layer could be grown, or would relax its strain, separate or take another structure, is untested. Each bulk layer keeps a centre of inversion, so a ferroelectric is calculated unpolarised. The superlattice's free planes can polarise. In five junctions with a titanate, barring their moves in the plane changed the r²SCAN line-up by up to 0.05 eV. Relaxed in the DFT code's r²SCAN, eleven alloys' lattice constants lay from 0.1% below to 0.8% above the interpolated ones, so an alloy's strains can be out by that much. Two B cations in equal amounts are in rock-salt order, whose gap may be far from a random alloy's. The layers share an AO plane at one interface and a BO₂ plane at the other, and the barriers are the mean of the two. Those planes leave no charge even where the cations' valences differ, so any electron gas is left out.", "definitions": "The barrier for electrons is the second layer's conduction edge less the first's, and that for holes is the first's valence edge less the second's. Of the four methods, the last is the result, and the only one that the check against measurements speaks of. The substrate only sets the lattice in the plane. Strain is positive under tension, against a lattice that in an alloy is interpolated linearly between calculated ones.", "barriers_from_the_first_layer_into_the_second_eV": {"r²SCAN": {"electrons": 2.161, "holes": -0.04}, "HSE06": {"electrons": 2.243, "holes": -0.036}, "dielectric-dependent hybrid": {"electrons": 2.284, "holes": 0.002}, "that hybrid with spin–orbit coupling": {"electrons": 2.284, "holes": 0.003}}, "calculated_alignment": "between straddling and staggered, as one barrier is under 0.1 eV", "layers": [{"material": "CaSnO₃", "is_an_ordered_model_of_an_alloy": false, "strains_along_the_cell_vectors_in_the_plane_percent": [2.82, 2.82], "principal_strains_in_the_plane_percent": [2.82, 2.82], "strain_along_the_growth_percent": -1.88, "mean_bonds_A": {"Sn–O": 2.087}, "mean_B_O_B_angles_degrees": {"in the plane": 149.4, "across the plane": 143.2}, "electronic_permittivity_r2scan": 4.04, "share_of_exact_exchange": 0.248, "orbitals_of_the_edges_r2scan": {"valence": {"O 2p": 0.992, "Sn 4d": 0.005}, "conduction": {"O 2s": 0.228, "O 2p": 0.252, "Sn 5s": 0.377, "Ca 3s": 0.006, "Ca 4s": 0.137}}, "gap_eV": {"r²SCAN": 2.88, "HSE06": 3.761, "dielectric-dependent hybrid": 4.463, "that hybrid with spin–orbit coupling": 4.466}, "structure_before_relaxing_A": {"symbols": ["O", "O", "O", "O", "O", "O", "O", "O", "O", "O", "O", "O", "Sn", "Sn", "Sn", "Sn", "Ca", "Ca", "Ca", "Ca"], "cell": [[5.751, 0.0, 0.0], [0.0, 5.751, 0.0], [0.0, 0.0, 7.777902]], "positions": [[1.293975, 1.581525, -0.194465], [4.169475, 1.293975, 0.194465], [1.581525, 4.457025, -0.194465], [4.457025, 4.169475, 0.194465], [0.287525, 0.0, 1.944475], [2.587975, 2.8755, 1.944475], [1.293975, 1.581525, 4.083415], [4.169475, 1.293975, 3.694486], [1.581525, 4.457025, 4.083415], [4.457025, 4.169475, 3.694486], [-0.287525, 0.0, 5.833426], [3.163025, 2.8755, 5.833426], [0.0, 0.0, 0.0], [2.8755, 2.8755, 0.0], [0.0, 0.0, 3.888951], [2.8755, 2.8755, 3.888951], [2.8755, 0.0, 1.944475], [0.0, 2.8755, 1.944475], [2.8755, 0.0, 5.833426], [0.0, 2.8755, 5.833426]]}, "structure_after_relaxing_A": {"symbols": ["O", "O", "O", "O", "O", "O", "O", "O", "O", "O", "O", "O", "Sn", "Sn", "Sn", "Sn", "Ca", "Ca", "Ca", "Ca"], "cell": [[5.751, 0.0, 0.0], [0.0, 5.751, 0.0], [0.0, 0.0, 7.760699]], "positions": [[1.167482, 1.699666, 7.350774], [4.042982, 1.175834, 0.409925], [1.708018, 4.575166, 7.350774], [4.583518, 4.051334, 0.409925], [0.601967, 0.23187, 1.940175], [2.273533, 3.10737, 1.940175], [1.167482, 1.699666, 4.290275], [4.042982, 1.175834, 3.470424], [1.708018, 4.575166, 4.290275], [4.583518, 4.051334, 3.470424], [5.149033, -0.23187, 5.820524], [3.477467, 2.64363, 5.820524], [0.0, 0.0, -0.0], [2.8755, 2.8755, -0.0], [-0.0, 0.0, 3.88035], [2.8755, 2.8755, 3.88035], [2.936515, -0.274351, 1.940175], [-0.061015, 2.601149, 1.940175], [2.814485, 0.274351, 5.820524], [0.061015, 3.149851, 5.820524]]}}, {"material": "SrHf₀.₅Sn₀.₅O₃", "is_an_ordered_model_of_an_alloy": true, "strains_along_the_cell_vectors_in_the_plane_percent": [0.0, 0.0], "principal_strains_in_the_plane_percent": [0.0, 0.0], "strain_along_the_growth_percent": -0.08, "mean_bonds_A": {"Hf–O": 2.074, "Sn–O": 2.061}, "mean_B_O_B_angles_degrees": {"in the plane": 159.3, "across the plane": 158.7}, "electronic_permittivity_r2scan": 3.94, "share_of_exact_exchange": 0.254, "orbitals_of_the_edges_r2scan": {"valence": {"O 2p": 0.988}, "conduction": {"O 2s": 0.289, "O 2p": 0.117, "Hf 5s": 0.006, "Hf 6s": 0.102, "Sn 5s": 0.212, "Sr 4s": 0.015, "Sr 5s": 0.26}}, "gap_eV": {"r²SCAN": 5.001, "HSE06": 5.968, "dielectric-dependent hybrid": 6.749, "that hybrid with spin–orbit coupling": 6.754}, "structure_before_relaxing_A": {"symbols": ["O", "O", "O", "O", "O", "O", "O", "O", "O", "O", "O", "O", "Hf", "Sn", "Sn", "Hf", "Sr", "Sr", "Sr", "Sr"], "cell": [[5.751, 0.0, 0.0], [0.0, 5.751, 0.0], [0.0, 0.0, 8.134]], "positions": [[1.293975, 1.581525, -0.203329], [4.169475, 1.293975, 0.203329], [1.581525, 4.457025, -0.203329], [4.457025, 4.169475, 0.203329], [0.28758, 0.0, 2.0335], [2.58792, 2.8755, 2.0335], [1.293975, 1.581525, 4.270329], [4.169475, 1.293975, 3.863671], [1.581525, 4.457025, 4.270329], [4.457025, 4.169475, 3.863671], [-0.28758, 0.0, 6.1005], [3.16308, 2.8755, 6.1005], [0.0, 0.0, 0.0], [2.8755, 2.8755, 0.0], [0.0, 0.0, 4.067], [2.8755, 2.8755, 4.067], [2.8755, 0.0, 2.0335], [0.0, 2.8755, 2.0335], [2.8755, 0.0, 6.1005], [0.0, 2.8755, 6.1005]]}, "structure_after_relaxing_A": {"symbols": ["O", "O", "O", "O", "O", "O", "O", "O", "O", "O", "O", "O", "Hf", "Sn", "Sn", "Hf", "Sr", "Sr", "Sr", "Sr"], "cell": [[5.751, 0.0, 0.0], [0.0, 5.751, 0.0], [-0.004264, 0.0, 8.127539]], "positions": [[1.264614, 1.615615, 7.84708], [4.133079, 1.267114, 0.276354], [1.613657, 4.483886, 7.851184], [4.482122, 4.135385, 0.280459], [0.374492, 0.071782, 2.038227], [2.498876, 2.947282, 2.025542], [1.255447, 1.608386, 4.340124], [4.142246, 1.259885, 3.783311], [1.60449, 4.491115, 4.344228], [4.491289, 4.142614, 3.787415], [5.372244, -0.071782, 6.089312], [3.24786, 2.803718, 6.101996], [0.0, 0.0, 0.0], [2.8755, 2.8755, -0.0], [-0.002132, 0.0, 4.063769], [2.873368, 2.8755, 4.063769], [2.903132, -0.136508, 2.028636], [-0.029764, 2.738992, 2.035133], [2.843604, 0.136508, 6.098902], [0.0255, 3.012008, 6.092406]]}}], "superlattice": {"thicknesses_A": {"CaSnO₃": 21.3, "SrHf₀.₅Sn₀.₅O₃": 26.4}, "atoms_held": [1, 3, 6, 8, 11, 14, 17, 20, 23, 26, 29, 31, 34, 36, 39, 42, 45, 48, 51, 53, 56, 59, 63, 66, 70, 73, 76, 79, 82, 85, 89, 92, 95, 98, 102, 105, 108, 111, 115, 118], "structure_before_relaxing_A": {"symbols": ["O", "O", "O", "O", "O", "O", "O", "O", "O", "O", "O", "O", "O", "O", "O", "O", "O", "O", "O", "O", "O", "O", "O", "O", "O", "O", "O", "O", "O", "O", "O", "O", "O", "Sn", "Sn", "Sn", "Sn", "Sn", "Sn", "Sn", "Sn", "Sn", "Sn", "Sn", "Ca", "Ca", "Ca", "Ca", "Ca", "Ca", "Ca", "Ca", "Ca", "Ca", "Ca", "O", "O", "O", "O", "O", "O", "O", "O", "O", "O", "O", "O", "O", "O", "O", "O", "O", "O", "O", "O", "O", "O", "O", "O", "O", "O", "O", "O", "O", "O", "O", "O", "O", "O", "O", "O", "O", "O", "O", "Hf", "Hf", "Hf", "Sn", "Sn", "Sn", "Sn", "Sn", "Sn", "Sn", "Hf", "Hf", "Hf", "Sr", "Sr", "Sr", "Sr", "Sr", "Sr", "Sr", "Sr", "Sr", "Sr", "Sr", "Sr", "Sr"], "cell": [[5.751, 0.0, 0.0], [0.0, 5.751, 0.0], [-0.013858, 0.0, 47.756424]], "positions": [[1.153624, 1.699666, 47.346499], [1.167482, 1.699666, 7.350774], [1.167482, 1.699666, 15.111473], [4.042982, 1.175834, 8.170624], [4.042982, 1.175834, 15.931323], [1.69416, 4.575166, 47.346499], [1.708018, 4.575166, 7.350774], [1.708018, 4.575166, 15.111473], [4.583518, 4.051334, 8.170624], [4.583518, 4.051334, 15.931323], [0.601967, 0.23187, 1.940175], [0.601967, 0.23187, 9.700874], [0.601967, 0.23187, 17.461573], [2.273533, 3.10737, 1.940175], [2.273533, 3.10737, 9.700874], [2.273533, 3.10737, 17.461573], [1.167482, 1.699666, 4.290275], [1.167482, 1.699666, 12.050974], [1.167482, 1.699666, 19.811673], [4.042982, 1.175834, 3.470424], [4.042982, 1.175834, 11.231123], [4.042982, 1.175834, 18.991822], [1.708018, 4.575166, 4.290275], [1.708018, 4.575166, 12.050974], [1.708018, 4.575166, 19.811673], [4.583518, 4.051334, 3.470424], [4.583518, 4.051334, 11.231123], [4.583518, 4.051334, 18.991822], [5.149033, 5.51913, 5.820524], [5.149033, 5.51913, 13.581223], [3.477467, 2.64363, 5.820524], [3.477467, 2.64363, 13.581223], [3.477467, 2.64363, 21.341922], [0.0, 0.0, -0.0], [0.0, 0.0, 7.760699], [0.0, 0.0, 15.521398], [2.8755, 2.8755, 7.760699], [2.8755, 2.8755, 15.521398], [0.0, 0.0, 3.88035], [0.0, 0.0, 11.641049], [0.0, 0.0, 19.401748], [2.8755, 2.8755, 3.88035], [2.8755, 2.8755, 11.641049], [2.8755, 2.8755, 19.401748], [2.936515, 5.476649, 1.940175], [2.936515, 5.476649, 9.700874], [2.936515, 5.476649, 17.461573], [5.689985, 2.601149, 1.940175], [5.689985, 2.601149, 9.700874], [5.689985, 2.601149, 17.461573], [2.814485, 0.274351, 5.820524], [2.814485, 0.274351, 13.581223], [0.061015, 3.149851, 5.820524], [0.061015, 3.149851, 13.581223], [0.061015, 3.149851, 21.341922], [1.267812, 1.615615, 23.093348], [1.263548, 1.615615, 31.220887], [1.259284, 1.615615, 39.348426], [4.132013, 1.267114, 23.650161], [4.127749, 1.267114, 31.7777], [4.123485, 1.267114, 39.905239], [4.133079, 1.267114, 0.276354], [1.616855, 4.483886, 23.097452], [1.612591, 4.483886, 31.224991], [1.608327, 4.483886, 39.35253], [4.481056, 4.135385, 23.654266], [4.476792, 4.135385, 31.781805], [4.472528, 4.135385, 39.909344], [4.482122, 4.135385, 0.280459], [0.373426, 0.071782, 25.412034], [0.369162, 0.071782, 33.539573], [0.364898, 0.071782, 41.667112], [2.49781, 2.947282, 25.399349], [2.493546, 2.947282, 33.526888], [2.489282, 2.947282, 41.654427], [1.254381, 1.608386, 27.713931], [1.250117, 1.608386, 35.84147], [1.245853, 1.608386, 43.969009], [4.14118, 1.259885, 27.157118], [4.136916, 1.259885, 35.284657], [4.132652, 1.259885, 43.412196], [1.603424, 4.491115, 27.718035], [1.59916, 4.491115, 35.845574], [1.594896, 4.491115, 43.973113], [4.490223, 4.142614, 27.161222], [4.485959, 4.142614, 35.288761], [4.481695, 4.142614, 43.4163], [5.375442, 5.679218, 21.33558], [5.371178, 5.679218, 29.463119], [5.366914, 5.679218, 37.590658], [5.36265, 5.679218, 45.718197], [3.246794, 2.803718, 29.475803], [3.24253, 2.803718, 37.603342], [3.238266, 2.803718, 45.730881], [-0.001066, 0.0, 23.373807], [-0.00533, 0.0, 31.501346], [-0.009594, 0.0, 39.628885], [2.874434, 2.8755, 23.373807], [2.87017, 2.8755, 31.501346], [2.865906, 2.8755, 39.628885], [2.8755, 2.8755, 0.0], [-0.003198, 0.0, 27.437576], [-0.007462, 0.0, 35.565115], [-0.011726, 0.0, 43.692654], [2.872302, 2.8755, 27.437576], [2.868038, 2.8755, 35.565115], [2.863774, 2.8755, 43.692654], [2.902066, 5.614492, 25.402443], [2.897802, 5.614492, 33.529982], [2.893538, 5.614492, 41.657521], [5.72017, 2.738992, 25.40894], [5.715906, 2.738992, 33.536479], [5.711642, 2.738992, 41.664018], [2.846802, 0.136508, 21.34517], [2.842538, 0.136508, 29.472709], [2.838274, 0.136508, 37.600248], [2.83401, 0.136508, 45.727787], [0.024434, 3.012008, 29.466213], [0.02017, 3.012008, 37.593752], [0.015906, 3.012008, 45.721291]]}, "structure_after_relaxing_A": {"symbols": ["O", "O", "O", "O", "O", "O", "O", "O", "O", "O", "O", "O", "O", "O", "O", "O", "O", "O", "O", "O", "O", "O", "O", "O", "O", "O", "O", "O", "O", "O", "O", "O", "O", "Sn", "Sn", "Sn", "Sn", "Sn", "Sn", "Sn", "Sn", "Sn", "Sn", "Sn", "Ca", "Ca", "Ca", "Ca", "Ca", "Ca", "Ca", "Ca", "Ca", "Ca", "Ca", "O", "O", "O", "O", "O", "O", "O", "O", "O", "O", "O", "O", "O", "O", "O", "O", "O", "O", "O", "O", "O", "O", "O", "O", "O", "O", "O", "O", "O", "O", "O", "O", "O", "O", "O", "O", "O", "O", "O", "Hf", "Hf", "Hf", "Sn", "Sn", "Sn", "Sn", "Sn", "Sn", "Sn", "Hf", "Hf", "Hf", "Sr", "Sr", "Sr", "Sr", "Sr", "Sr", "Sr", "Sr", "Sr", "Sr", "Sr", "Sr", "Sr"], "cell": [[5.751, 0.0, 0.0], [0.0, 5.751, 0.0], [-0.013858, 0.0, 47.756424]], "positions": [[1.194745, 1.651025, 47.394294], [1.167482, 1.699666, 7.350774], [1.171422, 1.695305, 15.101722], [4.042982, 1.175834, 8.170624], [4.046381, 1.174858, 15.936029], [1.645514, 4.525023, 47.398046], [1.708018, 4.575166, 7.350774], [1.711979, 4.576703, 15.117704], [4.583518, 4.051334, 8.170624], [4.585771, 4.05189, 15.934424], [0.586566, 0.219176, 1.940434], [0.601967, 0.23187, 9.700874], [0.600806, 0.239701, 17.461561], [2.287182, 3.092935, 1.941729], [2.273533, 3.10737, 9.700874], [2.274678, 3.089085, 17.456365], [1.168606, 1.693149, 4.290172], [1.167482, 1.699666, 12.050974], [1.156103, 1.69889, 19.818932], [4.040775, 1.170494, 3.457395], [4.042982, 1.175834, 11.231123], [4.040207, 1.179489, 19.020522], [1.706774, 4.568732, 4.289231], [1.708018, 4.575166, 12.050974], [1.639474, 4.510012, 19.777798], [4.584486, 4.045982, 3.456925], [4.583518, 4.051334, 11.231123], [4.536636, 4.077858, 18.99243], [5.146605, 5.51571, 5.819037], [5.149033, 5.51913, 13.581223], [3.480176, 2.64025, 5.819524], [3.477467, 2.64363, 13.581223], [3.442054, 2.78605, 21.374845], [0.012223, -0.015633, -0.011562], [0.0, 0.0, 7.760699], [0.001695, 0.002977, 15.520614], [2.8755, 2.8755, 7.760699], [2.875812, 2.871067, 15.520828], [-0.003015, -0.003683, 3.878123], [0.0, 0.0, 11.641049], [-0.002323, -0.007792, 19.395798], [2.877959, 2.871321, 3.879417], [2.8755, 2.8755, 11.641049], [2.85943, 2.864001, 19.406879], [2.930569, 5.476879, 1.922178], [2.936515, 5.476649, 9.700874], [2.938713, 5.466253, 17.452177], [5.694401, 2.602495, 1.920776], [5.689985, 2.601149, 9.700874], [5.686694, 2.613882, 17.479859], [2.810598, 0.272469, 5.817309], [2.814485, 0.274351, 13.581223], [0.064952, 3.148213, 5.817429], [0.061015, 3.149851, 13.581223], [0.063076, 3.131184, 21.381877], [1.216011, 1.676444, 23.024353], [1.263548, 1.615615, 31.220887], [1.259554, 1.618626, 39.350668], [4.098796, 1.254384, 23.675906], [4.127749, 1.267114, 31.7777], [4.123575, 1.271214, 39.905307], [4.078191, 1.198015, 0.355731], [1.612331, 4.496629, 23.095529], [1.612591, 4.483886, 31.224991], [1.608132, 4.486732, 39.35606], [4.479564, 4.144262, 23.703201], [4.476792, 4.135385, 31.781805], [4.471522, 4.139379, 39.910623], [4.54536, 4.076135, 0.354797], [0.388693, 0.100141, 25.411568], [0.369162, 0.071782, 33.539573], [0.362486, 0.07754, 41.670402], [2.483641, 2.93871, 25.398028], [2.493546, 2.947282, 33.526888], [2.490862, 2.949985, 41.657934], [1.261175, 1.606339, 27.728398], [1.250117, 1.608386, 35.84147], [1.247518, 1.613419, 43.969836], [4.14798, 1.268772, 27.161645], [4.136916, 1.259885, 35.284657], [4.138866, 1.276754, 43.410467], [1.600143, 4.490839, 27.715182], [1.59916, 4.491115, 35.845574], [1.584997, 4.494907, 43.969905], [4.484624, 4.153617, 27.155437], [4.485959, 4.142614, 35.288761], [4.471107, 4.162452, 43.415574], [5.317793, 5.553587, 21.371692], [5.370684, 5.678, 29.463481], [5.366914, 5.679218, 37.590658], [5.311734, 5.662513, 45.733953], [3.247957, 2.809233, 29.475619], [3.24253, 2.803718, 37.603342], [3.25282, 2.796412, 45.738966], [-0.014066, 0.019639, 23.381493], [-0.00533, 0.0, 31.501346], [-0.010054, 0.003766, 39.631346], [2.874474, 2.889099, 23.36957], [2.87017, 2.8755, 31.501346], [2.86594, 2.878876, 39.629921], [2.860211, 2.857521, -0.00755], [-0.000753, 0.005456, 27.438344], [-0.007462, 0.0, 35.565115], [-0.01494, 0.011728, 43.699774], [2.870653, 2.875023, 27.436357], [2.868038, 2.8755, 35.565115], [2.862123, 2.885883, 43.695133], [2.906038, 5.60601, 25.422417], [2.897802, 5.614492, 33.529982], [2.892016, 5.623655, 41.658584], [5.71577, 2.747921, 25.408057], [5.715906, 2.738992, 33.536479], [5.7109, 2.74806, 41.667045], [2.843321, 0.191312, 21.395936], [2.842777, 0.13621, 29.47405], [2.838274, 0.136508, 37.600248], [2.818379, 0.162045, 45.717703], [0.023953, 3.013281, 29.467283], [0.02017, 3.012008, 37.593752], [0.013711, 3.04607, 45.715805]]}}, "run_times": ["r²SCAN relaxation of a strained layer in the DFT code, 4 runs (20 atoms): 33 to 44 s each on 16 vCPUs (AMD EPYC, Intel Xeon).", "r²SCAN bands and permittivity of a strained layer in the DFT code, 2 runs (20 atoms): 80 to 105 s each on 16 vCPUs (AMD EPYC, Intel Xeon).", "r²SCAN, HSE06, dielectric-dependent hybrid and spin–orbit levels of a strained layer in the DFT code, 2 runs (20 atoms): 138 to 163 s each on 16 vCPUs (AMD EPYC, Intel Xeon).", "r²SCAN relaxation of the superlattice (120 atoms): 202 s on 16 vCPUs (Intel Xeon)."]}